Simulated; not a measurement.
{"formula": "PtO2", "space_group": "Pnnm", "property": "point defect", "of": {"defect": "Ni on Pt's site"}, "method": {"name": "HSE06 supercell at one k-point, with the atoms held where r²SCAN left them after a search in PBEsol, and corrected for its size", "program": "VASP 6.6.1, with our DFT code for the band gap and the permittivities, and pydefect 0.10.1 for the correction", "known_error": "Twelve levels of V to Ni in five semiconductors, none an oxide or halide, lay 0.2 eV too near the valence band on average and up to 0.75."}, "notes": ["Charges from 0 to −4 were calculated, in a supercell of 78 atoms whose images lie 9.6 Å apart. There, at one mean-value k-point, away from Γ, VASP relaxed 23 defect structures with PBEsol, and then, with r²SCAN, the best at each charge that the defect held. A relaxation stops, often at its first step in the second functional, once it is predicted to gain under 4 meV more in the first or 8 meV in the second, and that gain is counted. One that runs out of steps may have up to 50 meV left. The size correction (after Kumagai and Oba) uses a static permittivity of 14.7 to 15.2 by axis.", "VASP then ran HSE06 on three of the defect's structures and on the perfect cell, with the atoms held. Those are the states that were stable in r²SCAN or might become so, and the hybrid hasn't tested any other charge. The valence-band top is the perfect cell's highest level, moved by r²SCAN's step from its k-point to the true top, and the gap of 2.0 eV is HSE06's by our DFT code. These values leave out spin–orbit coupling, which hardly changes the ground state's gap.", "Only the nearest neighbours are listed, so longer bonds may be left out.", "The remaining notes are on the crystal's structure and ground state.", "The measured crystal that matches it was made under high pressure, and may be only metastable at normal pressure."], "caution": "Some of these results are doubtful; see the notes after them.", "values": {"host_band_gap_eV": 2.04, "stable_charges": [0, -1, -2], "further_charges_may_be_stable": true, "transition_levels": [{"charges": "0/-1", "above_valence_band_eV": 0.19, "below_conduction_band_eV": 1.85}, {"charges": "-1/-2", "above_valence_band_eV": 0.92, "below_conduction_band_eV": 1.12}]}, "structure": {"cell": {"a": 4.53, "b": 4.51, "c": 3.147}, "sites": [["Pt", "2a", 0, 0, 0], ["O", "4g", 0.2621, 0.3578, 0]], "relaxed_in": "r²SCAN", "starting_structure": "a measured one from the Crystallography Open Database"}, "ground_state": {"method": "r²SCAN", "program": "our DFT code", "energy_above_hull_meV_per_atom": 0, "magnetic_order": "none"}, "notes_on_the_results": {"notes": ["As the Fermi level rises through the gap, the defect's charge goes from 0 to −1, then −2. (0/−1) lies 0.19 eV above the valence-band top and 1.85 eV below the conduction-band bottom. (−1/−2) lies 0.92 eV above the valence-band top and 1.12 eV below the conduction-band bottom. No positive state was found to be stable in the gap.", "Counting from the valence-band top, the study from r²SCAN's energies, in the same gap, has (0/−1) at 1.01 eV; (−1/−2) at 1.43 eV.", "At a charge of −2, with two unpaired electrons and 83% of the atoms' spin on one Ni, it has 6 O at 1.98 Å, where Pt had 6 O at 2.01 Å. At a charge of −1, with one unpaired electron and 77% of the atoms' spin on one Ni, it has 6 O at 1.94 to 1.98 Å, where Pt had 6 O at 2.01 Å. At a charge of 0, it has 6 O at 1.95 Å, where Pt had 6 O at 2.01 Å.", "At a charge of −2, HSE06 leaves a force of 1.0 eV/Å, net of any in the perfect cell, on an atom, so that state might gain up to some tenths of an eV by relaxing.", "Where Ni has a partly filled d or f shell, its levels are less sure, since its structures and spins are r²SCAN's, and a hybrid too can misplace such a shell. No run was made at a positive charge, since the search stops where PBEsol shows no level of the defect's own for more holes, so such a state isn't ruled out.", "The remaining notes are on the crystal's structure and ground state.", "In our tests on compounds of Rh, Ir, Pd, Pt or Au with oxygen or a halogen, so narrow a gap in r²SCAN was typically 45 to 65% narrower than HSE06's, which may itself be too wide."]}, "run_times": {"this_property": ["Our DFT code, r²SCAN single point (6 atoms, 175 k-points): 6 s on 4 vCPUs (AMD EPYC).", "Our DFT code, HSE06 single point with band energies (6 atoms, 250 k-points, bands at 10 k-points): 53 s on 16 vCPUs (AMD EPYC).", "Our DFT code, r²SCAN single point with band energies (6 atoms, 441 k-points, bands at 4 k-points): 6 s on 4 vCPUs (AMD EPYC).", "Our DFT code, r²SCAN DFPT Γ-point phonons, permittivity and Born charges with their ground state (6 atoms, 350 k-points, further k-points of its own for the field's response): 16 s on 16 vCPUs (AMD EPYC).", "pydefect, finite-size charge corrections, 24 runs: 2 to 3 s each on 4 vCPUs, summing to 66 s.", "Its runs, timed or not, include those on the perfect crystal, and the semilocal search for the defect's structures."]}}